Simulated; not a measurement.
{"formula": "Ba3Zn4Al2", "space_group": "C2/m", "property": "Bader charges", "method": {"name": "r²SCAN, with Bader's analysis of the density", "program": "our DFT code", "known_error": "In our tests on over 100 crystals, our DFT code's and VASP's mean charges of an element differed by 0.01 e in the median, and by about 0.3 e at most, in perchlorates, where our DFT code's match a calculation with all the electrons."}, "notes": ["Sites are numbered by element in the order of the structure's list, and are given only where an element's atoms differ by 0.05 e or more.", "A Bader charge is not an oxidation state: in a salt it's usually smaller, and in an alloy it also counts how the atoms share the space.", "Our own script averages the atoms' charges, and gives any maximum of the density on a bond between two like atoms of a non-metal or metalloid to those atoms.", "Electrons between the atoms, as in an electride, count as an atom's unless the density has a maximum there."], "values": {"mean_charges_e": {"Ba": 1.11, "Zn": -0.94, "Al": 0.22}, "charges_of_unlike_sites_e": {"Zn1": -1.12, "Zn2": -0.76}, "mean_basin_volumes_Å3": {"Ba": 31.8, "Zn": 27.4, "Al": 23.8}}, "structure": {"cell": {"a": 12.073, "b": 4.442, "c": 9.583, "beta": 100.72}, "sites": [["Ba", "2a", 0, 0, 0], ["Ba", "4i", 0.3896, 0, 0.6122], ["Zn", "4i", 0.1171, 0, 0.6771], ["Zn", "4i", 0.2673, 0, 0.9278], ["Al", "4i", 0.3085, 0, 0.2098]], "relaxed_in": "r²SCAN", "starting_structure": "a calculated one from the Alexandria database"}, "ground_state": {"method": "r²SCAN", "program": "our DFT code", "energy_above_hull_meV_per_atom": 12, "magnetic_order": "none"}, "run_times": {"this_property": ["Our DFT code, r²SCAN single point with Bader charges (9 atoms, 384 k-points): 16 s on 16 vCPUs (AMD EPYC)."]}}